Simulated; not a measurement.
{"formula": "FeTaTe4", "space_group": "C2/m", "property": "altermagnetism and spin splitting", "method": {"name": "r²SCAN+rVV10", "program": "dft", "known_error": "Its classing of a given order agreed with a second analysis for all 137 antiferromagnets in our tests, so it is as sure as the calculated order and structure."}, "notes": ["The values leave out spin–orbit coupling.", "The remaining notes are on the crystal's structure and ground state.", "r²SCAN+rVV10 can give a metal moments that are too large, or that the real one lacks, and can choose the wrong order."], "structure": {"cell": {"a": 15.408, "b": 3.668, "c": 12.569, "beta": 119.96}, "sites": [["Fe", "4i", 0.2428, 0, 0.3476], ["Ta", "4i", 0.2453, 0, 0.8339], ["Te", "4i", 0.141, 0, 0.9738], ["Te", "4i", 0.1564, 0, 0.4864], ["Te", "4i", 0.3928, 0, 0.7819], ["Te", "4i", 0.3972, 0, 0.3121]], "relaxed_in": "r²SCAN+rVV10", "starting_structure": "a calculated one from the Open Quantum Materials Database"}, "values": {"is_altermagnet": false, "largest_spin_moment_within_a_sphere_μB": 1.83}, "ground_state": {"method": "r²SCAN+rVV10", "program": "dft", "energy_above_hull_meV_per_atom": 20, "magnetic_order": "antiferromagnetic"}, "notes_on_the_results": {"notes": ["In the calculated order, spins are parallel out to 6.64 Å, and opposed in all of the Fe–Fe pairs at 6.87 Å and in none at 7.34 Å. The real crystal's pattern can be another.", "It isn't an altermagnet, since a translation takes one spin's atoms to the other's, which makes the two spins' bands the same at every k-point. None of the orders that were searched is one."]}}